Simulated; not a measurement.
{"formula": "CsRb2FeCl5", "space_group": "I4/mcm", "property": "electric field gradients and quadrupole couplings", "method": {"name": "r²SCAN+U+rVV10 (U = 2.5 eV on Fe)", "program": "dft", "known_error": "In our tests on 74 crystals, none a known magnet or with a U, 83 quadrupole couplings lay typically 10% from the measured ones, but small ones can be far off, and in four salts with nearly degenerate d orbitals Fe's Mössbauer splittings were mostly 1.6 to 3 times too large."}, "notes": ["The gradients are for atoms at rest. Vzz is the tensor's principal value of largest size. A coupling is the size of eQVzz/h, for the isotope's tabulated quadrupole moment Q (Stone, IAEA, INDC(NDS)-0833, 2021). A site's number counts its element's sites in the structure's order.", "The gradients are those of the magnetic state, whose order, uneven filling of the orbitals or slight distortion can give a site a gradient or an asymmetry that the structure's symmetry forbids. Where it makes a site's atoms differ, the largest is given. An NQR line leaves out the hyperfine field of that order, which would split it.", "The remaining notes are on the crystal's structure and ground state.", "In our tests on five chlorides and bromides, the gap in r²SCAN with a U was up to 1.5 eV too narrow.", "r²SCAN+U+rVV10 can choose the wrong magnetic order, or give one to a crystal that really has none."], "caution": "The crystal's structure or ground state is in some doubt; see the notes after the results.", "structure": {"cell": {"a": 8.741, "c": 14.468}, "sites": [["Cs", "4a", 0, 0, 0.25], ["Rb", "8h", 0.1611, 0.6611, 0], ["Fe", "4b", 0, 0.5, 0.25], ["Cl", "4c", 0, 0, 0], ["Cl", "16l", 0.1445, 0.6445, 0.3512]], "relaxed_in": "r²SCAN+U+rVV10 (U = 2.5 eV on Fe)", "starting_structure": "a calculated one from the Alexandria database"}, "values": {"sites": {"Cs": {"Vzz_1e21_V_per_m2": -3.76, "asymmetry": 0.0, "isotope": "133Cs", "quadrupole_coupling_size_MHz": 0.312, "highest_NQR_line_MHz": 0.067}, "Rb": {"Vzz_1e21_V_per_m2": -3.99, "asymmetry": 0.04, "isotope": "87Rb", "quadrupole_coupling_size_MHz": 12.9, "highest_NQR_line_MHz": 6.44}, "Fe": {"Vzz_1e21_V_per_m2": 18.1, "asymmetry": 0.0}, "Cl1": {"Vzz_1e21_V_per_m2": -0.007, "asymmetry": 0.0, "Vzz_axis": "along c (towards a neighbouring Cs)", "isotope": "35Cl", "quadrupole_coupling_size_MHz": 0.015, "highest_NQR_line_MHz": 0.007}, "Cl2": {"Vzz_1e21_V_per_m2": 7.19, "asymmetry": 0.14, "Vzz_axis": "towards a neighbouring Fe", "isotope": "35Cl", "quadrupole_coupling_size_MHz": 14.2, "highest_NQR_line_MHz": 7.12}}}, "ground_state": {"method": "r²SCAN+U+rVV10", "program": "dft", "energy_above_hull_meV_per_atom": 6, "magnetic_order": "antiferromagnetic", "kind_of_order_is_decided_in_this_method": false}, "notes_on_the_results": {"notes": ["By Löwdin's projections, Cl1's p orbital along the axis of Vzz holds 1.88 electrons, and the two across it 1.93 each on average; Cl2's p orbital along the axis of Vzz holds 1.82 electrons, and the two across it 1.91 each on average. These counts move charge from anions to cations, so they compare only between sites with like neighbours, and to about 0.03 electron. In our tests an imbalance of under 0.2 electron followed the gradient poorly.", "The remaining notes are on the crystal's structure and ground state.", "The magnetic order is undecided, since the lowest states are too close to rank with confidence.", "The gap depends on the order: in r²SCAN+U+rVV10 and on the same k-points, another state, with a net moment of 4.0 μB per formula unit, has a gap that is 0.08 eV narrower.", "The electrons with a U may settle in several states, and this is the lowest that a search found in this cell."]}, "run_times": {"this_property": ["r²SCAN+U+rVV10 single point with electric field gradients (18 atoms, 75 k-points, spin-polarised): 38 s on 16 vCPUs (Intel Xeon).", "r²SCAN+U+rVV10 single point (18 atoms, 75 k-points, spin-polarised): 50 s on 16 vCPUs (Intel Xeon).", "Together these used 23 vCPU-minutes."]}}